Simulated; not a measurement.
{"formula": "CsMg2Zn2P3", "space_group": "P-4m2", "property": "refractive index and optical absorption", "method": {"name": "r²SCAN by independent particles, moved to HSE06's gap, without excitons, local fields, phonons or spin–orbit coupling", "program": "dft", "known_error": "In our tests on 54 crystals with direct gaps over 1.2 eV, it missed the refractive index measured below the gap by 3% on average, while Abbe numbers were about a quarter too high, and absorption near the edge was often only half the measured."}, "notes": ["The onsets share the error of HSE06's gap. In our tests on 150 semiconductors to which it gave 1 to 4 eV, HSE06 missed the measured gap by 0.3 eV on average, and was up to about 1 eV too narrow in ionic ones.", "The remaining notes are on the crystal's structure and ground state.", "The gap in r²SCAN is typically 20 to 30% too narrow, by our tests."], "caution": "Some of these results are doubtful; see the notes after them.", "values": {"refractive_index_at_long_wavelengths": 2.71, "electronic_permittivity": 7.33, "refractive_index_at_589_nm": 3.02, "refractive_index_at_589_nm_by_polarisation": {"across c": 3.06, "along c": 2.95}, "birefringence_at_long_wavelengths": 0.071, "birefringence_at_589_nm": 0.114, "abbe_number": null, "onset_of_direct_absorption_at_1_per_μm_eV": 2.37, "onset_above_band_gap_eV": 0.55, "onset_of_direct_absorption_at_10_per_μm_eV": 3.17, "direct_absorption_at_589_nm_per_μm": 0.26, "efficiency_of_an_ideal_solar_cell_0.5_μm_thick_by_direct_absorption_percent": 12.4}, "structure": {"cell": {"a": 4.195, "c": 10.509}, "sites": [["Cs", "1a", 0, 0, 0], ["Mg", "2g", 0, 0.5, 0.3537], ["Zn", "2g", 0, 0.5, 0.6595], ["P", "1d", 0, 0, 0.5], ["P", "2f", 0.5, 0.5, 0.2254]], "relaxed_in": "r²SCAN", "starting_structure": "a calculated one from the Open Quantum Materials Database"}, "ground_state": {"method": "r²SCAN", "program": "dft", "energy_above_hull_meV_per_atom": 6, "magnetic_order": "none"}, "notes_on_the_results": {"notes": ["Every transition is moved up by 0.35 eV, which makes the least direct gap 2.02 eV, as in HSE06. The band gap in HSE06 is 1.82 eV, and without phonons nothing is absorbed between the two.", "The transition across r²SCAN's least direct gap, at Γ, is forbidden or nearly so: its Kane energy 2|p|²/m is under 0.01 eV. The first transition at that point whose mean Kane energy is 1 eV or more lies 0.58 eV higher.", "Direct absorption that is under 1 per μm, but can still matter in a thick piece, begins at the least direct gap of 2.02 eV.", "Some polarisation reaches 1 per μm at 2.26 eV, and at 2.61 eV all of them do, a spread of 0.35 eV. By axis, it is first reached at 2.26 eV across c and 2.56 eV along c. In between, the strongest absorption falls back to 0.99 per μm, at 2.55 eV.", "Up to 9 eV, the mean ε₂, smoothed by 0.1 eV, has a peak of 19 at 4.5 eV.", "Light of 589 nm lies above the direct gap, so the index there is the real part of a complex one, which we haven't tested and which can change fast with the wavelength. The mean index rises by 0.2762 from 656 to 486 nm, for an Abbe number of 7.3, which doesn't count, since the crystal absorbs at or near those wavelengths.", "Sunlight (AM1.5G) offers 19.0 mA/cm² above the band gap of 1.82 eV, of which a film 500 nm thick on a mirror, with no reflection at its front, absorbs 9.0 by direct transitions. With only the radiative loss of a perfect absorber with that gap, a film's efficiency would be 12.4%.", "The remaining notes are on the crystal's structure and ground state.", "The crystal lies 6 meV per atom above another structure of this formula, one from OQMD in space group Pmmm."]}, "run_times": {"this_property": ["HSE06 single point with band energies (8 atoms, 147 k-points, bands at 6 k-points): 16 s on 16 vCPUs (AMD EPYC).", "r²SCAN single point with independent-particle optics (8 atoms, 100 k-points, 50-point k-mesh for the optics, 69 bands, k·p interpolation between the k-points): 65 s on 4 vCPUs (Intel Xeon).", "r²SCAN single point with independent-particle optics (8 atoms, 100 k-points, 1 k-point for the optics, 15 empty bands): 17 s on 4 vCPUs (Intel Xeon).", "Together these used 9.7 vCPU-minutes."]}}